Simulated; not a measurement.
{"material": "amorphous SiO₂/largely crystalline HfO₂ with an oxide layer of Be", "family": "dipole layers between amorphous silica and largely crystalline hafnia", "design": {"dopant": "Be", "codopant": null, "share": 50}, "added_cations_1e14_per_cm2": {"Be": 7.26}, "method": "Learned potentials made this structure. NEP89 quenched the two films, and PET-MAD relaxed them, and then, with every mass set to 25 u, melted the middle of the stack at 5000 K, held it at 3200 K for 4.5 ps, cooled it to 1400 K in 9 ps and then to 100 K, and relaxed it. r²SCAN at 500 eV (PAW, Γ point, dipole correction) then relaxed it for up to 12 steps, towards 0.12 eV/Å. Atoms tagged 0 stayed where the potentials put them, and those tagged 2 moved as one body. The undoped stacks' and crystalline oxides' values were calculated beforehand in the DFT code, with the same PAW files. A threshold shift is the vacuum step of a blank, which is the same stack with a layer of HfO₂, less this stack's.", "check_against_measurements": "This method missed its check: for six elements, differences between mean shifts were 0.32 V off, where 0.25 was allowed and predicting no change gives 0.44. That supports a large change's direction, and not its size. The other quantities are unchecked. No measured shift was compared for Be.", "limits": "There is no silicon channel, gate metal or fixed charge, and the layer was put at the interface by hand. The potentials have no explicit long-range electrostatics. PET-MAD's energies favour large dipoles more than r²SCAN's do, so it probably exaggerates differences between layers. The slab's free faces can set its gap. The melt's height is fixed by an assumed volume for each oxide, which the added thickness mostly repeats.", "note": "This is one small glass. Its step scatters from glass to glass by 0.6 to 1.2 V, depending on the layer, so only the mean of many is a prediction. A state's shares are as the DFT code divides it among the atoms, and another division would give other shares.", "zero_of_the_shifts": "The blank only adds HfO₂ to HfO₂, which should shift nothing, yet its vacuum step lies 0.26 ± 0.05 V from that of the stack with no layer, for an unknown cause. So the zero of these shifts is unsure by about that much, and those from the blank were mostly more negative than the measured ones.", "threshold_shift_of_all_cells_V": {"mean": 0.151, "standard_error": 0.078, "cells": 127, "mean_from_the_stack_with_no_layer": 0.411}, "r2SCAN": {"vacuum_step_hafnia_less_silica_eV": -1.173, "slab_gap_eV": 4.543, "highest_filled_state_shares": {"O": 0.95, "Si": 0.0, "Hf": 0.04, "Be": 0.0}, "lowest_empty_state_shares": {"O": 0.48, "Si": 0.01, "Hf": 0.49, "Be": 0.02}, "threshold_shift_V": -0.751, "largest_force_left_eV_per_angstrom": 0.061, "dopants": {"Be": {"effective_coordination_number": 3.07, "oxygen_bond_angstrom": 1.565, "share_of_its_oxygens_on_Si": 0.4, "share_of_its_oxygens_on_Hf": 0.65}}, "Si_O_Si_bridges": 44, "oxygens_on_one_Si": 8, "O_O_bonds": 0}, "structure_from_the_learned_potentials": {"cell_angstrom": [10.5, 10.5, 28.0], "elements": "O O O O O Si O Si O O O O Si O Si O Si O Si O O O O Si O Si Si Si O Si O O O Si O Si Si O Si Si O O Si O O Si O Si O O O O O O O Si Si O O O O Si O O O O O O Si O O Si O O O O Hf O Hf Hf Hf Hf O O O O O O O Hf O O O O O O Hf O Hf Hf O O O O O O Hf O O O O Hf O Hf O O O Hf O Hf O O O O Hf O O O O O Hf Hf Hf O O Hf Hf O O Hf O Hf Hf Hf Be Be Be Be O O O Be Be Be O O O Be O O", "tags": "1110100010101001100111111110100100011111110100100011001110100000010000101121112222212122212111212212111121221121212122222211221222121111121121121111111111111111", "positions_angstrom": [[3.472, 2.361, 9.897], [2.789, 7.548, 10.059], [5.263, 7.499, 10.356], [7.817, 4.798, 8.252], [0.137, 4.442, 12.525], [1.522, 1.25, 6.501], [5.402, 3.393, 7.995], [4.64, 0.647, 6.632], [7.331, 9.218, 14.051], [2.52, 8.545, 5.681], [4.248, 5.027, 9.952], [1.077, 5.396, 6.981], [4.055, 0.828, 9.582], [9.558, 6.74, 8.213], [8.636, 4.002, 7.095], [9.69, 1.031, 9.937], [3.97, 6.538, 10.612], [3.071, 0.876, 6.387], [10.462, 2.067, 8.854], [4.875, 9.025, 13.107], [0.604, 8.527, 13.831], [7.689, 6.906, 9.907], [6.148, 0.71, 12.888], [0.466, 5.352, 11.262], [0.62, 1.186, 12.45], [0.027, 8.126, 12.398], [4.69, 10.498, 12.486], [1.106, 8.886, 6.398], [6.737, 6.585, 12.31], [4.436, 5.568, 6.0], [0.708, 10.421, 5.938], [0.832, 2.79, 10.013], [4.964, 9.688, 5.998], [10.241, 6.297, 6.793], [1.336, 2.779, 5.895], [7.297, 10.073, 12.652], [5.393, 5.972, 13.19], [8.683, 0.531, 12.427], [2.057, 1.645, 13.154], [10.086, 0.434, 11.432], [4.106, 6.187, 12.234], [9.652, 5.179, 10.26], [2.011, 4.146, 6.528], [0.056, 9.407, 11.343], [1.316, 8.785, 8.025], [4.153, 4.334, 8.479], [1.912, 4.848, 10.638], [5.995, 3.208, 6.47], [0.04, 7.7, 6.015], [4.352, 5.691, 7.62], [0.761, 6.888, 11.656], [8.986, 7.718, 12.497], [7.597, 3.036, 6.364], [9.241, 5.176, 6.126], [2.812, 10.28, 9.479], [2.235, 3.223, 10.667], [6.732, 7.61, 10.961], [9.753, 3.099, 7.836], [7.113, 9.142, 11.336], [5.626, 4.54, 5.605], [3.855, 8.33, 7.92], [4.02, 8.399, 6.29], [4.667, 7.1, 5.554], [5.421, 1.825, 5.866], [1.115, 1.322, 8.046], [4.81, 0.27, 10.878], [2.792, 3.655, 7.881], [5.012, 0.698, 8.216], [2.661, 8.774, 8.942], [3.067, 4.83, 5.486], [5.754, 4.467, 13.663], [8.626, 5.834, 9.181], [9.094, 0.392, 18.79], [5.908, 2.964, 18.615], [2.14, 2.026, 22.513], [4.104, 7.745, 17.921], [2.266, 1.539, 16.665], [5.676, 5.466, 18.716], [7.39, 8.424, 22.086], [2.138, 5.837, 20.991], [0.39, 8.425, 22.089], [0.39, 3.173, 22.088], [7.39, 6.95, 20.698], [9.337, 8.362, 18.782], [0.389, 9.675, 20.504], [8.764, 0.764, 15.048], [0.39, 1.702, 20.698], [5.641, 7.278, 22.512], [0.39, 4.425, 20.506], [2.195, 6.914, 17.327], [9.138, 9.718, 22.459], [0.412, 8.264, 16.629], [2.202, 5.522, 18.898], [8.439, 9.083, 16.504], [9.139, 2.026, 22.512], [7.564, 3.136, 16.459], [3.89, 8.423, 22.089], [7.389, 1.701, 20.698], [5.514, 6.865, 16.786], [5.639, 5.837, 20.99], [7.023, 0.79, 17.229], [1.917, 3.238, 17.769], [4.167, 2.148, 17.253], [5.219, 8.767, 15.846], [2.139, 7.277, 22.514], [9.332, 3.14, 18.202], [5.639, 0.588, 20.988], [9.14, 7.276, 22.514], [5.474, 0.112, 18.84], [2.633, 7.841, 15.525], [3.888, 4.423, 20.507], [0.371, 9.686, 18.293], [7.389, 9.674, 20.502], [3.681, 9.618, 18.446], [3.888, 9.673, 20.505], [3.147, 10.193, 16.527], [2.137, 9.718, 22.462], [2.139, 0.588, 20.989], [0.39, 6.951, 20.699], [9.14, 0.589, 20.987], [5.639, 2.027, 22.513], [5.639, 4.469, 22.464], [8.626, 5.525, 13.987], [9.02, 5.651, 18.811], [7.389, 3.173, 22.089], [3.89, 1.701, 20.699], [0.341, 0.782, 16.93], [3.889, 6.95, 20.702], [7.387, 4.424, 20.505], [2.136, 4.468, 22.465], [7.394, 4.309, 18.289], [9.14, 5.838, 20.989], [7.427, 9.61, 18.347], [1.909, 1.949, 14.729], [3.921, 5.409, 16.811], [8.862, 1.546, 16.99], [4.036, 4.031, 18.289], [9.139, 4.467, 22.462], [2.129, 0.447, 18.835], [7.324, 4.294, 14.882], [5.64, 9.719, 22.462], [0.405, 4.402, 18.411], [9.098, 7.185, 17.266], [3.89, 3.173, 22.09], [9.464, 4.312, 13.366], [5.65, 1.573, 17.839], [8.21, 9.813, 15.204], [5.727, 8.536, 14.364], [5.636, 6.835, 14.547], [8.644, 3.077, 13.83], [3.273, 0.565, 13.025], [8.188, 6.648, 13.06], [3.692, 8.973, 15.71], [1.161, 8.296, 15.19], [1.923, 8.4, 18.663], [0.343, 5.82, 16.998], [7.378, 5.652, 16.525], [8.811, 1.559, 13.778], [6.924, 7.73, 17.942], [2.501, 2.89, 12.221]]}, "structure_after_r2SCAN": {"cell_angstrom": [10.5, 10.5, 28.0], "elements": "O O O O O Si O Si O O O O Si O Si O Si O Si O O O O Si O Si Si Si O Si O O O Si O Si Si O Si Si O O Si O O Si O Si O O O O O O O Si Si O O O O Si O O O O O O Si O O Si O O O O Hf O Hf Hf Hf Hf O O O O O O O Hf O O O O O O Hf O Hf Hf O O O O O O Hf O O O O Hf O Hf O O O Hf O Hf O O O O Hf O O O O O Hf Hf Hf O O Hf Hf O O Hf O Hf Hf Hf Be Be Be Be O O O Be Be Be O O O Be O O", "tags": "1110100010101001100111111110100100011111110100100011001110100000010000101121112222212122212111212212111121221121212122222211221222121111121121121111111111111111", "positions_angstrom": [[3.432, 2.374, 9.888], [2.686, 7.53, 10.016], [5.161, 7.449, 10.246], [7.817, 4.798, 8.252], [0.061, 4.479, 12.572], [1.522, 1.25, 6.501], [5.402, 3.393, 7.995], [4.64, 0.647, 6.632], [7.119, 9.047, 13.905], [2.52, 8.545, 5.681], [4.191, 4.998, 9.95], [1.077, 5.396, 6.981], [4.024, 0.853, 9.558], [9.558, 6.74, 8.213], [8.636, 4.002, 7.095], [9.584, 1.052, 9.839], [3.859, 6.521, 10.547], [3.071, 0.876, 6.387], [10.462, 2.067, 8.854], [4.666, 8.963, 12.956], [0.312, 8.679, 13.674], [7.619, 6.882, 9.842], [6.002, 0.635, 12.906], [0.411, 5.354, 11.292], [0.483, 1.109, 12.29], [-0.162, 8.125, 12.256], [4.536, 10.474, 12.444], [1.106, 8.886, 6.398], [6.566, 6.543, 12.214], [4.436, 5.568, 6.0], [0.708, 10.421, 5.938], [0.793, 2.781, 10.023], [4.964, 9.688, 5.998], [10.241, 6.297, 6.793], [1.336, 2.779, 5.895], [7.129, 9.998, 12.565], [5.211, 5.908, 13.051], [8.511, 0.47, 12.294], [1.868, 1.579, 13.06], [9.918, 0.382, 11.306], [3.914, 6.196, 12.155], [9.614, 5.17, 10.275], [2.011, 4.146, 6.528], [-0.166, 9.348, 11.142], [1.316, 8.785, 8.025], [4.153, 4.334, 8.479], [1.851, 4.846, 10.654], [5.995, 3.208, 6.47], [0.04, 7.7, 6.015], [4.352, 5.691, 7.62], [0.702, 6.903, 11.642], [8.831, 7.603, 12.318], [7.597, 3.036, 6.364], [9.241, 5.176, 6.126], [2.799, 10.282, 9.466], [2.192, 3.226, 10.663], [6.622, 7.568, 10.865], [9.753, 3.099, 7.836], [6.962, 9.111, 11.221], [5.626, 4.54, 5.605], [3.855, 8.33, 7.92], [4.02, 8.399, 6.29], [4.667, 7.1, 5.554], [5.421, 1.825, 5.866], [1.115, 1.322, 8.046], [4.76, 0.315, 10.865], [2.792, 3.655, 7.881], [5.012, 0.698, 8.216], [2.661, 8.774, 8.942], [3.067, 4.83, 5.486], [5.553, 4.382, 13.439], [8.626, 5.834, 9.181], [8.611, 0.239, 18.592], [5.447, 2.83, 18.394], [1.653, 1.878, 22.286], [3.645, 7.587, 17.701], [1.813, 1.38, 16.526], [5.214, 5.342, 18.468], [6.903, 8.276, 21.86], [1.651, 5.689, 20.764], [-0.098, 8.277, 21.862], [-0.097, 3.025, 21.862], [6.903, 6.803, 20.472], [8.884, 8.183, 18.598], [-0.098, 9.527, 20.277], [8.388, 0.682, 14.855], [-0.097, 1.554, 20.472], [5.154, 7.131, 22.286], [-0.097, 4.277, 20.279], [1.725, 6.759, 17.087], [8.65, 9.57, 22.233], [-0.027, 8.099, 16.392], [1.728, 5.389, 18.668], [8.095, 9.066, 16.387], [8.651, 1.878, 22.285], [7.137, 2.991, 16.235], [3.403, 8.276, 21.863], [6.901, 1.553, 20.471], [5.067, 6.7, 16.599], [5.152, 5.689, 20.764], [6.55, 0.667, 17.015], [1.46, 3.09, 17.606], [3.706, 1.995, 17.068], [4.809, 8.656, 15.67], [1.652, 7.129, 22.288], [8.869, 2.997, 18.001], [5.151, 0.44, 20.761], [8.652, 7.129, 22.287], [4.995, -0.03, 18.616], [2.231, 7.701, 15.309], [3.4, 4.275, 20.28], [-0.119, 9.519, 18.067], [6.902, 9.526, 20.276], [3.206, 9.45, 18.23], [3.4, 9.526, 20.278], [2.686, 10.036, 16.311], [1.65, 9.571, 22.236], [1.652, 0.44, 20.762], [-0.097, 6.804, 20.473], [8.652, 0.441, 20.76], [5.152, 1.88, 22.286], [5.152, 4.321, 22.238], [8.42, 5.48, 13.914], [8.556, 5.502, 18.602], [6.902, 3.025, 21.862], [3.402, 1.553, 20.473], [-0.122, 0.641, 16.744], [3.402, 6.802, 20.476], [6.9, 4.276, 20.279], [1.649, 4.32, 22.239], [6.936, 4.16, 18.075], [8.652, 5.69, 20.763], [6.94, 9.483, 18.138], [1.572, 1.861, 14.606], [3.459, 5.246, 16.577], [8.403, 1.395, 16.811], [3.562, 3.885, 18.066], [8.652, 4.319, 22.235], [1.657, 0.289, 18.61], [7.082, 4.182, 14.692], [5.153, 9.571, 22.235], [-0.062, 4.256, 18.2], [8.637, 7.034, 17.075], [3.402, 3.025, 21.863], [9.327, 4.298, 13.332], [5.182, 1.431, 17.628], [7.915, 9.72, 15.053], [5.427, 8.441, 14.238], [5.386, 6.741, 14.418], [8.511, 3.025, 13.704], [3.11, 0.525, 12.967], [8.01, 6.599, 12.973], [3.284, 8.838, 15.506], [0.788, 8.25, 15.017], [1.455, 8.247, 18.426], [-0.129, 5.657, 16.777], [6.984, 5.503, 16.332], [8.599, 1.506, 13.626], [6.512, 7.596, 17.676], [2.387, 2.853, 12.213]]}, "run_times": ["melt and quench of 2 cells with the learned potential PET-MAD, 64 runs (160 atoms): 2,552 to 5,423 s each on 4 vCPUs (AMD EPYC, Intel Xeon).", "r²SCAN relaxation, 127 runs (160 atoms): 100 to 763 s each on 16 vCPUs (AMD EPYC, Intel Xeon).", "HSE06 single point, 4 runs (160 atoms): 381 to 795 s each on 16 vCPUs (AMD EPYC, Intel Xeon)."]}